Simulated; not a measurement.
{"formula": "Sr2Ag4Ga3Ge", "space_group": "P-4m2", "property": "plasma frequency and Fermi velocity", "method": {"name": "r²SCAN", "program": "The DFT code and BoltzTraP2 26.3.1", "known_error": "In our tests on 28 metals, its plasma frequencies missed the measured ones by 13% in the median and were mostly too high, most of all in the magnets Fe and FeSn, at 1.7 and 2.6 times the measured."}, "notes": ["BoltzTraP2 interpolated the bands from 605 irreducible k-points. The sums over the Fermi surface are at 300 K, without spin–orbit coupling. The plasma frequency is Drude's, unscreened. All electrons are taken to have one mean free path λ, which isn't calculated. Correlations that make electrons heavier are left out."], "structure": {"cell": {"a": 4.538, "c": 10.636}, "sites": [["Sr", "2g", 0, 0.5, 0.2547], ["Ag", "1a", 0, 0, 0], ["Ag", "1b", 0.5, 0.5, 0], ["Ag", "2g", 0, 0.5, 0.6327], ["Ga", "1c", 0.5, 0.5, 0.5], ["Ga", "2g", 0, 0.5, 0.8766], ["Ge", "1d", 0, 0, 0.5]], "relaxed_in": "r²SCAN", "starting_structure": "a calculated one from the Alexandria database"}, "values": {"plasma_frequency_eV": 4.83, "rms_fermi_velocity_1e5_m_per_s": 6.99, "resistivity_times_mean_free_path_1e-16_ohm_m2": 15.5, "lowest_plasma_frequency_eV": 2.53, "highest_plasma_frequency_eV": 5.64, "resistivity_times_mean_free_path_along_best_axis_1e-16_ohm_m2": 11.4, "resistivity_times_mean_free_path_along_worst_axis_1e-16_ohm_m2": 57.7}, "ground_state": {"method": "r²SCAN", "program": "dft", "energy_above_hull_meV_per_atom": 96, "magnetic_order": "none"}, "notes_on_the_results": {"notes": ["The plasma frequency is 5.64 eV in the ab plane and 2.53 along c, with a root mean square of 4.83. On their own k-mesh, these sums have 0.40 states per eV and atom at the Fermi level.", "The resistivity times λ is 11.4 × 10⁻¹⁶ Ω m² in the ab plane and 57.7 along c, with a harmonic mean of 15.5."]}, "run_times": {"this_property": ["r²SCAN single point with band energies (10 atoms, 196 k-points, bands at 42 k-points): 32 s on 4 vCPUs (AMD EPYC).", "r²SCAN single point with band energies, 6 runs (10 atoms, 196 k-points): from 14 s (bands at 105 k-points) to 36 s (bands at 320 k-points) on 16 vCPUs (AMD EPYC), summing to 2.7 min.", "BoltzTraP2, band interpolation and Boltzmann transport, 4 runs (10 atoms, 7 bands): from 6 s (42 irreducible k-points) to 10 s (605 irreducible k-points) on 4 vCPUs (Intel Xeon), summing to 31 s.", "Together these used 47 vCPU-minutes."]}}